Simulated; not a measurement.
{"formula": "SrScPd", "space_group": "P4/nmm", "property": "optical response and colour of a metal", "method": {"name": "r²SCAN", "program": "dft", "known_error": "In our tests on 21 metals, its reflectance near 633 nm missed the measured one by 4 percentage points in the median, but by 19 to 28 in copper, TiN and AuAl₂, and in an earlier test by 38 in VN."}, "notes": ["The spectrum is that of independent particles, without local fields or spin–orbit coupling. The free electrons' damping isn't calculated, but taken as 0.1 eV. The transitions between bands are smeared by 0.1 eV, and their lifetimes, which would smooth peaks and dips, are left out.", "A reflectance is a flat surface's at normal incidence, and the colour is that of its mirror reflection in daylight. They and ε are means over polarisations. The film is free-standing and has that mean ε, and the sunlight is AM1.5G. The sphere is far smaller than the wavelength, and a value for a range is a mean over photon energy.", "The lowest plasmon is taken as the first energy at which ε₁ rises through zero with an ε₂ under 2, or under 5 if that zero is sharp. The strongest peak of energy loss can lie far higher. Over 8 eV ε₁ often grazes zero, so the plasmon can be many eV wide, and another zero could have counted. Its energy hasn't been tested against measurement."], "values": {"unscreened_plasma_energy_of_free_electrons_eV": 2.98, "least_unscreened_plasma_energy_over_polarisations_eV": 1.88, "polarisation_of_plasmon_and_onset": "across c", "lowest_plasmon_eV": 9.65, "interband_onset_eV": null, "reflectance_percent": {"450 nm": 37, "550 nm": 51, "633 nm": 61, "650 nm": 60}, "permittivity_at_633_nm": {"ε1": -7.7, "ε2": 14}, "interband_ε2": {"0.5 eV": 40, "0.75 eV": 24, "1 eV": 19, "1.25 eV": 22, "1.5 eV": 25, "2 eV": 12, "3 eV": 6.0, "5 eV": 6.0}, "plasmonic_quality_−ε1/ε2_at_633_nm": 0.55, "colour_CIELAB": {"L*": 78, "a*": 3, "b*": 16, "C*": 16}, "sunlight_absorbed_by_an_opaque_piece_percent": 46, "daylight_through_a_10_nm_film_percent": 43, "width_of_hyperbolic_range_eV": 0.0, "absorption_of_a_small_sphere_in_water_um2_per_um3": {"400 to 700 nm": 31, "700 to 1350 nm": 6.3}, "mean_interband_ε2_from_800_to_2500_nm": 25}, "structure": {"origin_choice": 2, "cell": {"a": 4.544, "c": 8.14}, "sites": [["Sr", "2c", 0.25, 0.25, 0.3511], ["Sc", "2a", 0.75, 0.25, 0], ["Pd", "2c", 0.25, 0.25, 0.8115]], "relaxed_in": "r²SCAN", "starting_structure": "a calculated one from the Alexandria database"}, "ground_state": {"method": "r²SCAN", "program": "dft", "energy_above_hull_meV_per_atom": 68, "magnetic_order": "none"}, "notes_on_the_results": {"notes": ["The free electrons' plasma energy is 2.98 eV (3.4 across c and 1.9 along c). The plasmon is given for light polarised across c, where the crystal conducts best. That polarisation's ε₁ first rises through zero at 1.19 eV, but with an ε₂ of 20 that is too damped to count as a plasmon. The lowest zero that is sharp, or has little loss, is the plasmon at 9.65 eV. By axis, the lowest plasmons are: none under 8 eV (a zero at 1.19 eV is too damped) across c and 6.10 eV (a zero at 0.25 eV is too damped) along c.", "Up to 8 eV, the mean ε₂ of the transitions between bands has local peaks of 26 at 1.4 eV and 7.2 at 4.3 eV. For light polarised across c, the ε₂ of the transitions between bands is already over 1 at 0.3 eV, the lowest energy that is looked at, so no onset is given. A clear window, in which it stays under 1 just above the plasmon, is looked for only where the plasmon lies under 5 eV.", "At 633 nm, depending on the polarisation, it reflects 59% across c and 64% along c, a contrast of 5 points.", "The absorption of a small sphere of it in water has no strong, clear peak between 0.5 and 5 eV, but rises to 75 μm² per μm³ by 5 eV. The sphere's plasmon needs ε₁ near −3.5 and a small ε₂.", "From 0.74 eV to 1.18 eV, ε₁ is negative for one polarisation and positive for another, and that is the widest of several such stretches. But to count as hyperbolic it has to be larger in size than ε₂ in both, and no such range is 0.05 eV wide. Within that stretch it comes nearest at 0.96 eV, where ε is −6.4 + 24i across c and 13 + 15i along c."]}, "run_times": {"this_property": ["r²SCAN single point with independent-particle optics (6 atoms, 384 k-points, 192-point k-mesh for the optics, 117 bands, k·p interpolation between the k-points): 56 s on 4 vCPUs (Intel Xeon)."]}}